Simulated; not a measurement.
{"series": "Wet etching of Hf(OH)₃–OHf(OH)₃, with 6 further water molecules", "what_changes": "the etchant", "about": "These values are gathered from the members' own records, and the series may have further members that aren't given here. A pair of members is compared in the methods that have both. The methods disagree on it if two put it in opposite orders, each by more than any stated margin, and it's otherwise too close to tell if one is within that margin. Signs are counted likewise. A percentage is null where the mean size is within the margin. Agreement between methods doesn't show that they're right.", "quantities": [{"quantity": "the free-energy barrier at 25 °C, in kJ/mol, as the largest rise from the separate reactants, their complex or an intermediate", "methods_and_checks": ["Each cluster is a free molecule, whose name gives the bond that breaks after a dash, or as atoms 1 and 2 of its SMILES, and one step's rate isn't a film's etch rate. The functionals' values are def2-TZVPD single points by PySCF 2.15.1, in SMD water unless another continuum is named, on B3LYP-D4's structures, which a learned potential proposed, and with B3LYP-D4's vibrations. Any CCSD(T) is Psi4 1.11's DLPNO, with MP2's correction to the basis limit and ωB97M-V's solvation. The separate reactants are the cluster alone, and the etchant with its waters, each at 1 mol/L but for water, which is pure. Every method's barrier is along the path whose top is the lowest found by ωB97M-V, though it may start from a minimum beside that path, and every method's highest free energy is on that same path, which needn't be the lowest by the other methods. These calculations missed their check against measurements. ωB97M-V's barriers are 13 kJ/mol (17%) off on average for molecules in water, and order 49 of 53 clearly different pairs rightly, but its differences are about as far off as the measured ones are large. Against films' etch rates it's 27 kJ/mol (30%) off for Si, Ge and their compounds, and 44 (54%) too low for metals' oxides. It orders only 24 of 35 clear pairs of films rightly, and wrongly makes nitride faster than silica in dilute HF, and Ge slower than Si in H₂O₂.", "A metal starts with at most four neighbours here, fewer than it has in many solids, and so may react far more easily than its film. Its levels include its uptake of water, which is taken to be fast, so they aren't like for like with a nonmetal's. It can take up only the case's own few waters, which it shares with any second metal, so it may still have too few.", {"for": ["OH⁻", "H₃O⁺ (hydrolysis)"], "about": "Water's own path also runs in such a bath, so a barrier above water's doesn't mean that this etchant slows the step."}], "members": [{"member": "water", "note": "Hydrolysis.", "ωB97M-V": 49.6, "PBE0-D3(BJ)": 51.5, "r²SCAN-D4": 45.8, "LC-ωPBE-D3(BJ)": 53.8, "ωB97M-V in C-PCM": 41.9}, {"member": "OH⁻", "note": "Hydrolysis.", "ωB97M-V": 50.9, "PBE0-D3(BJ)": 50.2, "r²SCAN-D4": 46.4, "LC-ωPBE-D3(BJ)": 53.3, "ωB97M-V in C-PCM": 42.0}, {"member": "H₃O⁺ (hydrolysis)", "note": "Hydrolysis.", "ωB97M-V": 62.3, "PBE0-D3(BJ)": 63.7, "r²SCAN-D4": 58.0, "LC-ωPBE-D3(BJ)": 63.9, "ωB97M-V in C-PCM": 80.7}, {"member": "HF", "note": "Binding first.", "ωB97M-V": 53.0, "PBE0-D3(BJ)": 55.4, "r²SCAN-D4": 52.1, "LC-ωPBE-D3(BJ)": 55.3, "ωB97M-V in C-PCM": 42.1}, {"member": "F⁻", "note": "Binding first.", "ωB97M-V": 47.5, "PBE0-D3(BJ)": 50.7, "r²SCAN-D4": 43.0, "LC-ωPBE-D3(BJ)": 50.2, "ωB97M-V in C-PCM": 47.1}, {"member": "HF₂⁻", "note": "Binding first.", "ωB97M-V": 55.8, "PBE0-D3(BJ)": 58.6, "r²SCAN-D4": 52.2, "LC-ωPBE-D3(BJ)": 57.5, "ωB97M-V in C-PCM": 58.8}, {"member": "H₃PO₄", "note": "Binding first. Its record lists a doubt.", "ωB97M-V": 52.1, "PBE0-D3(BJ)": 47.9, "r²SCAN-D4": 47.2, "LC-ωPBE-D3(BJ)": 52.9, "ωB97M-V in C-PCM": 57.2}], "agreement": {"margin": 4.0, "all methods": {"on_each_member's_sign": {"agree": 7, "disagree": 0}, "on_each_pair's_order": {"agree": 8, "disagree": 2, "too_close_to_tell": 11}}, "PBE0-D3(BJ) against ωB97M-V": {"on_each_member's_sign": {"agree": 7, "disagree": 0}, "on_each_pair's_order": {"agree": 10, "disagree": 0, "too_close_to_tell": 11}, "mean_difference": 0.971, "mean_absolute_difference_as_percent_of_the_mean_size": 4.5, "mean_absolute_difference_in_changes_between_members_as_percent_of_their_mean_size": 51.3}, "r²SCAN-D4 against ωB97M-V": {"on_each_member's_sign": {"agree": 7, "disagree": 0}, "on_each_pair's_order": {"agree": 11, "disagree": 0, "too_close_to_tell": 10}, "mean_difference": -3.79, "mean_absolute_difference_as_percent_of_the_mean_size": 7.1, "mean_absolute_difference_in_changes_between_members_as_percent_of_their_mean_size": 24.6}, "LC-ωPBE-D3(BJ) against ωB97M-V": {"on_each_member's_sign": {"agree": 7, "disagree": 0}, "on_each_pair's_order": {"agree": 9, "disagree": 0, "too_close_to_tell": 12}, "mean_difference": 2.24, "mean_absolute_difference_as_percent_of_the_mean_size": 4.2, "mean_absolute_difference_in_changes_between_members_as_percent_of_their_mean_size": 22.2}, "ωB97M-V in C-PCM against ωB97M-V": {"on_each_member's_sign": {"agree": 7, "disagree": 0}, "on_each_pair's_order": {"agree": 10, "disagree": 1, "too_close_to_tell": 10}, "mean_difference": -0.2, "mean_absolute_difference_as_percent_of_the_mean_size": 14.7, "mean_absolute_difference_in_changes_between_members_as_percent_of_their_mean_size": 214.9}}}, {"quantity": "the path's highest free energy above the separate reactants at 25 °C, in kJ/mol", "methods_and_checks": ["Each cluster is a free molecule, whose name gives the bond that breaks after a dash, or as atoms 1 and 2 of its SMILES, and one step's rate isn't a film's etch rate. The functionals' values are def2-TZVPD single points by PySCF 2.15.1, in SMD water unless another continuum is named, on B3LYP-D4's structures, which a learned potential proposed, and with B3LYP-D4's vibrations. Any CCSD(T) is Psi4 1.11's DLPNO, with MP2's correction to the basis limit and ωB97M-V's solvation. The separate reactants are the cluster alone, and the etchant with its waters, each at 1 mol/L but for water, which is pure. Every method's barrier is along the path whose top is the lowest found by ωB97M-V, though it may start from a minimum beside that path, and every method's highest free energy is on that same path, which needn't be the lowest by the other methods. These calculations missed their check against measurements. ωB97M-V's barriers are 13 kJ/mol (17%) off on average for molecules in water, and order 49 of 53 clearly different pairs rightly, but its differences are about as far off as the measured ones are large. Against films' etch rates it's 27 kJ/mol (30%) off for Si, Ge and their compounds, and 44 (54%) too low for metals' oxides. It orders only 24 of 35 clear pairs of films rightly, and wrongly makes nitride faster than silica in dilute HF, and Ge slower than Si in H₂O₂.", "A metal starts with at most four neighbours here, fewer than it has in many solids, and so may react far more easily than its film. Its levels include its uptake of water, which is taken to be fast, so they aren't like for like with a nonmetal's. It can take up only the case's own few waters, which it shares with any second metal, so it may still have too few.", {"for": ["OH⁻", "H₃O⁺ (hydrolysis)"], "about": "Water's own path also runs in such a bath, so a barrier above water's doesn't mean that this etchant slows the step."}], "members": [{"member": "water", "ωB97M-V": -79.5, "PBE0-D3(BJ)": -48.3, "r²SCAN-D4": -75.3, "LC-ωPBE-D3(BJ)": -74.6, "ωB97M-V in C-PCM": -126.5}, {"member": "OH⁻", "ωB97M-V": -106.1, "PBE0-D3(BJ)": -70.1, "r²SCAN-D4": -96.4, "LC-ωPBE-D3(BJ)": -94.7, "ωB97M-V in C-PCM": -166.4}, {"member": "H₃O⁺ (hydrolysis)", "ωB97M-V": -94.7, "PBE0-D3(BJ)": -60.6, "r²SCAN-D4": -87.3, "LC-ωPBE-D3(BJ)": -86.5, "ωB97M-V in C-PCM": -125.1}, {"member": "HF", "ωB97M-V": -107.9, "PBE0-D3(BJ)": -71.7, "r²SCAN-D4": -97.7, "LC-ωPBE-D3(BJ)": -101.1, "ωB97M-V in C-PCM": -144.6}, {"member": "F⁻", "ωB97M-V": -76.0, "PBE0-D3(BJ)": -46.7, "r²SCAN-D4": -73.1, "LC-ωPBE-D3(BJ)": -68.0, "ωB97M-V in C-PCM": -139.5}, {"member": "HF₂⁻", "ωB97M-V": -100.2, "PBE0-D3(BJ)": -66.4, "r²SCAN-D4": -93.7, "LC-ωPBE-D3(BJ)": -96.6, "ωB97M-V in C-PCM": -145.7}, {"member": "H₃PO₄", "ωB97M-V": -116.8, "PBE0-D3(BJ)": -72.3, "r²SCAN-D4": -103.2, "LC-ωPBE-D3(BJ)": -109.4, "ωB97M-V in C-PCM": -144.9}], "agreement": {"margin": 4.0, "all methods": {"on_each_member's_sign": {"agree": 7, "disagree": 0}, "on_each_pair's_order": {"agree": 12, "disagree": 4, "too_close_to_tell": 5}}, "PBE0-D3(BJ) against ωB97M-V": {"on_each_member's_sign": {"agree": 7, "disagree": 0}, "on_each_pair's_order": {"agree": 16, "disagree": 0, "too_close_to_tell": 5}, "mean_difference": 35.0, "mean_absolute_difference_as_percent_of_the_mean_size": 36.0, "mean_absolute_difference_in_changes_between_members_as_percent_of_their_mean_size": 30.3}, "r²SCAN-D4 against ωB97M-V": {"on_each_member's_sign": {"agree": 7, "disagree": 0}, "on_each_pair's_order": {"agree": 17, "disagree": 0, "too_close_to_tell": 4}, "mean_difference": 7.79, "mean_absolute_difference_as_percent_of_the_mean_size": 8.0, "mean_absolute_difference_in_changes_between_members_as_percent_of_their_mean_size": 24.8}, "LC-ωPBE-D3(BJ) against ωB97M-V": {"on_each_member's_sign": {"agree": 7, "disagree": 0}, "on_each_pair's_order": {"agree": 18, "disagree": 0, "too_close_to_tell": 3}, "mean_difference": 7.19, "mean_absolute_difference_as_percent_of_the_mean_size": 7.4, "mean_absolute_difference_in_changes_between_members_as_percent_of_their_mean_size": 16.4}, "ωB97M-V in C-PCM against ωB97M-V": {"on_each_member's_sign": {"agree": 7, "disagree": 0}, "on_each_pair's_order": {"agree": 13, "disagree": 2, "too_close_to_tell": 6}, "mean_difference": -44.5, "mean_absolute_difference_as_percent_of_the_mean_size": 45.7, "mean_absolute_difference_in_changes_between_members_as_percent_of_their_mean_size": 92.5}}}, {"quantity": "the free energy of the whole reaction with the neutral reagent, between separate molecules with no explicit water at 25 °C, in kJ/mol", "methods_and_checks": ["Each cluster is a free molecule, whose name gives the bond that breaks after a dash, or as atoms 1 and 2 of its SMILES, and one step's rate isn't a film's etch rate. The functionals' values are def2-TZVPD single points by PySCF 2.15.1, in SMD water unless another continuum is named, on B3LYP-D4's structures, which a learned potential proposed, and with B3LYP-D4's vibrations. Any CCSD(T) is Psi4 1.11's DLPNO, with MP2's correction to the basis limit and ωB97M-V's solvation. The separate reactants are the cluster alone, and the etchant with its waters, each at 1 mol/L but for water, which is pure.", "Against eight measured equilibria, ωB97M-V's net reactions are 28 kJ/mol (109%) too favourable for the four in which HF replaces a borate's OH, and 6 (47%) off on average for the rest.", {"for": ["HF"], "about": "Against the NBS tables (Wagman et al., J. Phys. Chem. Ref. Data 11, Suppl. 2, 1982), ωB97M-V in SMD hydrates a lone HF 14 kJ/mol (43%) too weakly, and a water 4 kJ/mol (16%) too strongly, which by itself makes the side with HF too high."}], "members": [{"member": "water", "ωB97M-V": 4.7, "PBE0-D3(BJ)": 6.4, "r²SCAN-D4": 6.4, "LC-ωPBE-D3(BJ)": 4.1, "CCSD(T)": 12.6, "ωB97M-V in C-PCM": 1.8}, {"member": "HF", "ωB97M-V": -49.7, "PBE0-D3(BJ)": -47.3, "r²SCAN-D4": -50.1, "LC-ωPBE-D3(BJ)": -52.9, "CCSD(T)": -40.8, "ωB97M-V in C-PCM": -46.7}, {"member": "H₃PO₄", "ωB97M-V": -20.6, "PBE0-D3(BJ)": -20.7, "r²SCAN-D4": -17.9, "LC-ωPBE-D3(BJ)": -24.4, "CCSD(T)": -14.8, "ωB97M-V in C-PCM": -9.7}], "agreement": {"margin": 4.0, "all methods": {"on_each_member's_sign": {"agree": 2, "disagree": 0, "too_close_to_tell": 1}, "on_each_pair's_order": {"agree": 3, "disagree": 0}}, "PBE0-D3(BJ) against ωB97M-V": {"on_each_member's_sign": {"agree": 3, "disagree": 0}, "on_each_pair's_order": {"agree": 3, "disagree": 0}, "mean_difference": 1.33, "mean_absolute_difference_as_percent_of_the_mean_size": 5.6, "mean_absolute_difference_in_changes_between_members_as_percent_of_their_mean_size": 4.6}, "r²SCAN-D4 against ωB97M-V": {"on_each_member's_sign": {"agree": 3, "disagree": 0}, "on_each_pair's_order": {"agree": 3, "disagree": 0}, "mean_difference": 1.33, "mean_absolute_difference_as_percent_of_the_mean_size": 6.4, "mean_absolute_difference_in_changes_between_members_as_percent_of_their_mean_size": 5.7}, "LC-ωPBE-D3(BJ) against ωB97M-V": {"on_each_member's_sign": {"agree": 3, "disagree": 0}, "on_each_pair's_order": {"agree": 3, "disagree": 0}, "mean_difference": -2.53, "mean_absolute_difference_as_percent_of_the_mean_size": 10.1, "mean_absolute_difference_in_changes_between_members_as_percent_of_their_mean_size": 5.9}, "CCSD(T) against ωB97M-V": {"on_each_member's_sign": {"agree": 3, "disagree": 0}, "on_each_pair's_order": {"agree": 3, "disagree": 0}, "mean_difference": 7.53, "mean_absolute_difference_as_percent_of_the_mean_size": 30.1, "mean_absolute_difference_in_changes_between_members_as_percent_of_their_mean_size": 5.7}, "ωB97M-V in C-PCM against ωB97M-V": {"on_each_member's_sign": {"agree": 2, "disagree": 0, "too_close_to_tell": 1}, "on_each_pair's_order": {"agree": 3, "disagree": 0}, "mean_difference": 3.67, "mean_absolute_difference_as_percent_of_the_mean_size": 22.4, "mean_absolute_difference_in_changes_between_members_as_percent_of_their_mean_size": 25.4}}}]}